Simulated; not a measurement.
{"formula": "Sc6Se2S", "space_group": "P2_1/c", "property": "surface energy and work function", "of": {"face": "(1 0 -4)", "termination": "Se, with Sc at 0.13 Å beneath it as cut"}, "method": {"name": "r²SCAN on a slab", "program": "dft", "known_error": "In our r²SCAN tests, work functions were 0.2 eV too low on average and up to 0.7 (37 faces of 16 crystals), and five elements' mean surface energies within 21% of measurement; compounds' are untested."}, "notes": ["The surface stress is rough: in our test on one face of a metal, it went from 0.8 to 1.9 N/m with the mesh and the thickness.", "The slab is bare and stoichiometric. A learned potential (PET-OMat) chose its cut and starting positions, from which r²SCAN relaxed it. A reconstruction may have been missed, and no other thickness was tried."], "structure": {"cell": {"a": 6.146, "b": 6.764, "c": 10.569, "beta": 121.1}, "sites": [["Sc", "4e", 0.0812, 0.0343, 0.258], ["Sc", "4e", 0.2122, 0.6656, 0.062], ["Sc", "4e", 0.4, 0.1978, 0.0529], ["Se", "4e", 0.3449, 0.1292, 0.7769], ["S", "2a", 0, 0, 0]], "relaxed_in": "r²SCAN", "starting_structure": "a calculated one from the Alexandria database", "slab": {"atoms": 72, "thickness_A": 10.5, "surface_cell": {"a": 6.76, "b": 21.16, "gamma": 90.0}}}, "values": {"surface_energy_J_per_m2": 0.97, "work_function_eV": 3.31, "tensile_surface_stress_averaged_over_directions_N_per_m": 0.9, "outer_atoms_move_out_from_slab_middle_A": {"Se": 0.06}}, "ground_state": {"method": "r²SCAN", "program": "dft", "energy_above_hull_meV_per_atom": 64, "magnetic_order": "none"}, "notes_on_the_results": {"notes": ["The cut breaks 23.8 Sc–Sc (3.18 to 3.59 Å), 8.4 Sc–Se (2.80 to 2.81 Å) and 2.8 Sc–S (2.52 Å) bonds per nm², besides 0.7 Sc–Se (3.46 Å) contacts, for the two new faces together."]}, "run_times": {"this_property": ["The learned potential PET-OMat, first guess at the structure, which DFT may not use (18 atoms): 17 s on 4 vCPUs (AMD EPYC).", "The learned potential PET-OMat, screening and relaxations of candidate slabs, 3 runs (at most 112 atoms): from 49 s (1 face) to 8.7 min (15 faces) on 16 vCPUs, summing to 11 min.", "r²SCAN relaxation in a fixed cell (72 atoms, 12 k-points, cell with vacuum, 6 steps): 2.6 min on 16 vCPUs (AMD EPYC).", "r²SCAN single point, 3 runs: from 30 s (18 atoms, 600 k-points) to 2.0 min (72 atoms, 24 k-points, cell with vacuum) on 16 vCPUs (AMD EPYC), summing to 3.2 min.", "r²SCAN relaxation in a fixed cell, 5 runs (cell with vacuum): from 67 s (36 atoms, 24 k-points, 6 steps) to 5.1 min (72 atoms, 18 k-points, 6 steps) on 16 vCPUs (AMD EPYC), summing to 15 min.", "r²SCAN single point, 8 runs: from 40 s (18 atoms, 540 k-points) to 5.0 min (72 atoms, 30 k-points, cell with vacuum) on 16 vCPUs (AMD EPYC), summing to 17 min.", "Together these used 13 vCPU-hours.", "These runs were for 6 cuts of its faces together."]}}